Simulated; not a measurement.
{"formula": "C17H13ClN2O", "space_group": "P-1", "property": "Bader charges", "method": {"name": "r²SCAN+rVV10, with Bader's analysis of the density", "program": "our DFT code", "known_error": "In our tests on over 100 crystals, our DFT code's and VASP's mean charges of an element differed by 0.01 e in the median, and by about 0.3 e at most, in perchlorates, where our DFT code's match a calculation with all the electrons."}, "notes": ["Sites are numbered by element in the order of the structure's list, and are given only where an element's atoms differ by 0.05 e or more.", "A Bader charge is not an oxidation state: in a salt it's usually smaller, and in an alloy it also counts how the atoms share the space.", "Our own script averages the atoms' charges, and gives any maximum of the density on a bond between two like atoms of a non-metal or metalloid to those atoms.", "The remaining notes are on the crystal's structure and ground state.", "In a crystal of molecules, the gap in r²SCAN+rVV10 was typically 35 to 45% narrower than by G₀W₀ in our tests."], "values": {"mean_charges_e": {"C": 0.07, "H": 0.14, "O": -0.81, "N": -0.99, "Cl": -0.26}, "charges_of_unlike_sites_e": {"C1": -0.01, "C2": -0.02, "C3": -0.03, "C4": -0.02, "C5": -0.03, "C6": 0.37, "C7": -0.04, "C8": -0.06, "C9": -0.04, "C10": 0.01, "C11": -0.02, "C12": 0.0, "C13": 1.16, "C14": -0.03, "C15": -0.05, "C16": 0.03, "C17": 0.02, "H1": 0.07, "H2": 0.08, "H3": 0.06, "H4": 0.06, "H5": 0.45, "H6": 0.05, "H7": 0.09, "H8": 0.06, "H9": 0.06, "H10": 0.07, "H11": 0.06, "H12": 0.63, "H13": 0.08, "N1": -1.29, "N2": -0.7}, "mean_basin_volumes_Å3": {"C": 10.6, "H": 6.0, "O": 16.4, "N": 13.6, "Cl": 30.9}}, "structure": {"cell": {"a": 7.511, "b": 8.641, "c": 11.752, "alpha": 103.24, "beta": 93.16, "gamma": 106.31}, "sites": [["C", "2i", 0.0097, 0.1429, 0.1606], ["C", "2i", 0.017, 0.0075, 0.2096], ["C", "2i", 0.119, 0.0506, 0.7192], ["C", "2i", 0.0985, 0.3432, 0.5239], ["C", "2i", 0.1038, 0.436, 0.638], ["C", "2i", 0.142, 0.7898, 0.8187], ["C", "2i", 0.1497, 0.2018, 0.0919], ["C", "2i", 0.1616, 0.9341, 0.1852], ["C", "2i", 0.2605, 0.9803, 0.6991], ["C", "2i", 0.2513, 0.2922, 0.4887], ["C", "2i", 0.2732, 0.8508, 0.7498], ["C", "2i", 0.2645, 0.4804, 0.7187], ["C", "2i", 0.2673, 0.564, 0.8432], ["C", "2i", 0.2876, 0.127, 0.0696], ["C", "2i", 0.293, 0.9915, 0.1158], ["C", "2i", 0.4104, 0.3387, 0.5698], ["C", "2i", 0.4208, 0.4343, 0.6834], ["H", "2i", 0.018, 0.5291, 0.3346], ["H", "2i", -0.0264, 0.3075, 0.4613], ["H", "2i", 0.1094, 0.1514, 0.6813], ["H", "2i", 0.1488, 0.3067, 0.0562], ["H", "2i", 0.1497, 0.6948, 0.9631], ["H", "2i", 0.1663, 0.8309, 0.2224], ["H", "2i", 0.2469, 0.2177, 0.4003], ["H", "2i", 0.3663, 0.0257, 0.6455], ["H", "2i", 0.3902, 0.8016, 0.7367], ["H", "2i", 0.3922, 0.1724, 0.0153], ["H", "2i", 0.4021, 0.9331, 0.0974], ["H", "2i", 0.4603, 0.5782, 0.0767], ["H", "2i", 0.4519, 0.5281, 0.256], ["O", "2i", 0.3613, 0.6089, 0.0356], ["N", "2i", 0.1582, 0.6661, 0.8753], ["N", "2i", 0.3645, 0.5234, 0.9194], ["Cl", "2i", 0.3993, 0.7279, 0.4713]], "relaxed_in": "r²SCAN+rVV10", "starting_structure": "a measured one from the Crystallography Open Database"}, "ground_state": {"method": "r²SCAN+rVV10", "program": "our DFT code", "energy_above_hull_meV_per_atom": 274, "magnetic_order": "none"}, "notes_on_the_results": {"notes": ["The basins leave out 6% of the cell, where the density is under 0.001 electrons per bohr³.", "The remaining notes are on the crystal's structure and ground state.", "Its volume ends 5% smaller than in the measured structure from which it began. The calculation leaves out thermal and zero-point expansion."]}, "run_times": {"this_property": ["Our DFT code, r²SCAN+rVV10 single point with Bader charges (68 atoms, 60 k-points): 35 s on 16 vCPUs (AMD EPYC)."]}}